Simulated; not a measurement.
{"formula": "Zr", "space_group": "Ibam", "property": "relaxed structure and formation energy", "method": {"name": "r²SCAN", "program": "dft", "known_error": "On elements in our tests, it missed measured volumes by 1.5% on average. Its competing phases and elements may have used one too. Put on one zero, their energies agreed within 0.13 meV per atom in nine of ten, but about one magnetic run in fifty ended in another state."}, "notes": ["DFT took every step of the relaxation. No distortion of lower symmetry was looked for, except any that an order of spins or orbitals brings, so the crystal may be unstable against one.", "The hull is built from a list of measured and predicted phases of these elements, in the same method. Most of those were relaxed by a learned potential and then loosely by DFT, which in a few left the potential's cell as it was.", "In our tests the cohesive energies of 22 transition metals missed by 0.4 eV per atom on average, and a compound carries its elements' errors in proportion.", "The states at the Fermi level are averaged over about 0.1 eV.", "A label such as Zr1 counts that element's sites, in the structure's order.", "The relaxed crystal is itself among the listed phases, one from the Materials Project."], "caution": "Some of these results are doubtful; see the notes after them.", "values": {"formation_energy_eV_per_atom": 0.02, "energy_above_hull_meV_per_atom": 20, "cohesive_energy_eV_per_atom": 5.67, "band_gap_eV": 0.0, "states_at_fermi_level_per_eV_per_atom": 1.05, "unenhanced_sommerfeld_coefficient_mJ_per_K2_per_mol_of_atoms": 2.47, "density_g_per_cm3": 6.46, "volume_Å3_per_atom": 23.47, "magnetic_order": "none", "dimensions_of_bonding": 3, "is_polar": false, "nearest_neighbours_Å": {"Zr–Zr": 2.98}, "neighbours": {"Zr1": "10 Zr (2 at 3.11 and 8 at 3.13 Å)", "Zr2": "9 Zr at 2.98 to 3.23 Å"}, "lower_form_from_a_second_start": {"space_group": "P6/mmm", "cell": {"a": 5.039, "c": 3.155}, "sites": [["Zr", "1a", 0, 0, 0], ["Zr", "2d", "1/3", "2/3", 0.5]]}}, "measured": ["Measured on Zr (P63/mmc): Sommerfeld coefficient 2.78 mJ/(K²·mol of atoms) (normal state, critically selected value, low-temperature calorimetry).", "Measured on Zr (hex, P63/mmc): Sommerfeld coefficient 2.8 mJ/(K²·mol of atoms).", "Measured on Zr (P63/mmc): Sommerfeld coefficient 2.785 mJ/(K²·mol of atoms).", "Measured on Zr (phase not stated): band gap 0 eV (a metal, no gap).", "Measured on Zr (hexagonal, P63/mmc): band gap 0 eV (a metal, no gap).", "Measured on Zr (P63/mmc): cohesive energy 6.31 eV per atom (sublimation energy).", "Measured on Zr (P63/mmc): cohesive energy 609 kJ/mol (atomisation enthalpy).", "Measured on Zr (P63/mmc): cohesive energy 6.14 eV per atom (heat of sublimation).", "Measured on Zr (P63/mmc): density 6570 kg/m³ (300 K).", "Measured on Zr (hexagonal, P63/mmc): density 6.52 g/cm³ (single crystal, 298 K).", "Measured on Zr (α, hcp, P63/mmc): density 6.5 g/cm³ (298 K).", "Measured on Zr (Im-3m): volume 23.72 Å³/atom (diffraction)."], "structure": {"cell": {"a": 5.459, "b": 8.304, "c": 6.211}, "sites": [["Zr", "4a", 0, 0, 0.25], ["Zr", "8j", 0.0813, 0.3226, 0]], "relaxed_in": "r²SCAN", "before_relaxation": {"source": "a calculated one from the Materials Project", "space_group": "Ibam", "cell": {"a": 5.431, "b": 8.336, "c": 6.214}, "sites": [["Zr", "4a", 0, 0, 0.25], ["Zr", "8j", 0.0783, 0.3227, 0]]}}, "notes_on_the_results": {"notes": ["Started from a learned potential's guess instead, DFT relaxes the crystal into another form, with space group P6/mmm and 23.13 Å³ per atom, which is 20 meV per atom lower, and which the energy above the hull doesn't count.", "Neighbours in that form: Zr1 has 14 Zr (2 at 3.16 and 12 at 3.31 Å). Zr2 has 11 Zr (3 at 2.91, 2 at 3.16 and 6 at 3.31 Å).", "The other values and the later notes are of the crystal, and not of that form.", "The formation energy is relative to ω-Zr (lower in r²SCAN than its usual form).", "Another structure of this formula, a measured one (COD 9008523) in space group P6_3/mmc, lies 7 meV per atom below the crystal. That structure has a formation energy of 0.012 eV per atom and 23.5 Å³ per atom, and is listed with 2 atoms in its primitive cell. On its own mesh of k-points, that structure's gap is zero in r²SCAN.", "No lower state came from starting with parallel or opposed spins."]}, "run_times": {"relaxation_and_ground_state": ["The learned potential PET-MAD, first guess at the structure, which DFT may not use (6 atoms): 14 s on 4 vCPUs (Intel Xeon).", "r²SCAN single point, 15 runs (6 atoms): from 6 s (240 k-points, light settings) to 35 s (288 k-points, spin-polarised, light settings) on 4 vCPUs (AMD EPYC), summing to 4.0 min.", "r²SCAN relaxation, 3 runs (6 atoms): from 10 s (5×5×5 k-mesh, 2 steps) to 25 s (288 k-points, 7 steps) on 4 vCPUs (AMD EPYC), summing to 55 s.", "r²SCAN single point with band energies (6 atoms, 7×7×7 k-mesh, bands at 244 k-points): 10 s on 16 vCPUs (Intel Xeon).", "Together these used 23 vCPU-minutes."]}}